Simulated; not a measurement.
{"formula": "GeAsTe3", "space_group": "P2_1/m", "property": "surface energy and work function", "of": {"face": "(0 0 1)", "terminations": ["half a plane of As, with Te at 1.47 Å beneath it as cut", "half a plane of As, with 2 Te at 1.87 Å beneath it as cut"]}, "method": {"name": "r²SCAN+rVV10 on a slab", "program": "dft", "known_error": "In our r²SCAN tests, work functions were 0.2 eV too low on average and up to 0.7 (37 faces of 16 crystals), and five elements' mean surface energies within 21% of measurement; compounds' are untested."}, "notes": ["The surface stress is rough: in our test on one face of a metal, it went from 0.8 to 1.9 N/m with the mesh and the thickness.", "The cut leaves half of one plane on each side, and a face that ends in a whole plane can have very different values.", "The cut breaks 10.7 As–Te (2.69 to 3.11 Å) bonds per nm², for the two new faces together.", "The slab's two sides differ, so its energy and stress are their means, and any pair of numbers is in the order of the terminations.", "The slab is bare and stoichiometric. A learned potential (PET-OMat) chose its cut and starting positions, from which r²SCAN+rVV10 relaxed it, with its middle held. A reconstruction may have been missed, and no other thickness was tried.", "The values leave out spin–orbit coupling."], "caution": "Some of these results are doubtful; see the notes after them.", "structure": {"cell": {"a": 7.128, "b": 3.934, "c": 10.529, "beta": 103.98}, "sites": [["Ge", "2e", 0.2267, 0.25, 0.0036], ["As", "2e", 0.3803, 0.25, 0.3507], ["Te", "2e", 0.5157, 0.25, 0.8295], ["Te", "2e", 0.7468, 0.25, 0.495], ["Te", "2e", 0.9672, 0.25, 0.1656]], "relaxed_in": "r²SCAN+rVV10", "starting_structure": "a calculated one from the Alexandria database", "slab": {"atoms": 40, "thickness_A": 20.4, "surface_cell": {"a": 7.13, "b": 7.87, "gamma": 90.0}}}, "values": {"mean_surface_energy_J_per_m2": 0.38, "work_function_eV": [4.95, 4.91], "mean_tensile_surface_stress_averaged_over_directions_N_per_m": 0.4, "outer_atoms_move_out_from_slab_middle_A": [{"As": -0.23}, {"As": -0.4}]}, "ground_state": {"method": "r²SCAN+rVV10", "program": "dft", "energy_above_hull_meV_per_atom": 52, "magnetic_order": "none"}, "notes_on_the_results": {"notes": ["The atoms of so soft a crystal can stay where the learned potential left them, with forces under the limit, so the outer atoms' moves are unsure.", "Another cut of this face gives 0.33 J/m², as the mean of its two sides.", "Another cut of this face, which the learned potential puts about as low or lower, wasn't calculated to the end or failed a check.", "The remaining notes are on the crystal's structure and ground state.", "Another structure of this formula, one built by analogy with a form of SnGeTe₃, in space group P-31m, whose strongest bonds, judged by their lengths, form layers, lies 37 meV per atom below the crystal."]}, "run_times": {"this_property": ["The learned potential PET-OMat, first guess at the structure, which DFT may not use (10 atoms): 12 s on 4 vCPUs (AMD EPYC).", "The learned potential PET-OMat, screening and relaxations of candidate slabs, 3 runs (at most 112 atoms): from 47 s (1 face) to 3.6 min (13 faces) on 16 vCPUs (AMD EPYC), summing to 5.2 min.", "r²SCAN+rVV10 relaxation in a fixed cell (20 atoms, 40 k-points, cell with vacuum, 6 steps): 5 s on one H100 GPU.", "r²SCAN+rVV10 relaxation in a fixed cell, 6 runs (cell with vacuum): from 58 s (20 atoms, 40 k-points, 8 steps) to 3.7 min (40 atoms, 20 k-points, 8 steps) on 16 vCPUs, summing to 12 min.", "r²SCAN+rVV10 single point, 2 runs: 58 s (10 atoms, 700 k-points) and 2.1 min (20 atoms, 70 k-points, cell with vacuum) on 4 vCPUs.", "r²SCAN+rVV10 single point, 11 runs: from 22 s (10 atoms, 840 k-points) to 2.5 min (40 atoms, 49 k-points, cell with vacuum) on 16 vCPUs, summing to 13 min.", "Together these used 8.1 vCPU-hours and 5 s of an H100.", "These runs were for 7 cuts of its faces together."]}}